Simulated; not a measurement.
{"formula": "CuGaAlO4", "space_group": "P4_122", "property": "phonon spectrum", "method": {"name": "harmonic phonons by finite displacements in r²SCAN", "program": "The DFT code for the forces and phonopy 4.13 for the interpolation, with our own scripts for the force constants and sums", "known_error": "In our tests of r²SCAN on magnetic insulators, mostly with a U, the highest optical frequency at Γ, without any longitudinal shift, was typically 1% from the measured one and at worst 35% (17 crystals), and the entropy, which lacks the spins' part, up to 22% too low (4)."}, "notes": ["The force constants are from frozen waves at 6 distinct wavevectors, on a superlattice that is at least 11 Å across.", "The LO–TO splitting is from Born charges and ε∞ found by perturbation theory with PBEsol+U, on the crystal as relaxed in PBEsol+U, with a U of 7 eV on Cu, so the longitudinal modes and the highest frequency are less sure than the rest.", "The optical frequencies at Γ are without the shift of the longitudinal modes.", "The sums over the modes are given whether or not the crystal survives to each temperature, and leave out anharmonicity, thermal expansion and the spins' part.", "An instability between the calculated wavevectors could be missed, as could a weak one to a uniform strain.", "The Debye temperature is that of a Debye spectrum with the same mean frequency, and can lie far from the usual one, which rests on the sound waves.", "The dispersion's lines are in the reciprocal axes of the conventional cell, and run from Γ up to the wave that doubles the primitive cell. A point with * is interpolated, which is least sure for the lowest branches, and can make a real mode imaginary. At ζ = 0 the longitudinal modes have their shift for that direction.", "The remaining notes are on the crystal's structure and ground state.", "r²SCAN can choose the wrong magnetic order, or give one to a crystal that really has none."], "caution": "The crystal's structure or ground state is in some doubt; see the notes after the results.", "values": {"has_imaginary_modes": false, "highest_frequency_cm-1": 785, "optical_frequencies_at_gamma_cm-1": [129, 130, 138, 141, 145, 145, 148, 155, 155, 162, 183, 193, 197, 197, 200, 206, 206, 215, 230, 230, 243, 249, 249, 257, 260, 283, 283, 290, 298, 318, 326, 326, 331, 331, 345, 362, 362, 375, 391, 391, 407, 413, 436, 436, 441, 442, 451, 460, 465, 465, 489, 489, 499, 508, 513, 536, 536, 542, 542, 551, 559, 560, 564, 566, 566, 591, 610, 610, 614, 619, 643, 643, 659, 685, 706, 745, 745, 756, 756, 763, 770], "highest_longitudinal_frequency_at_gamma_cm-1": 776, "frequencies_at_zone_boundary_cm-1": {"Z": [83, 83, 83, 83, 123, 123, 143, 143, 149, 149, 156, 156, 168, 168, 187, 187, 194, 194, 208, 208, 223, 223, 240, 240, 252, 252, 268, 268, 272, 272, 305, 305, 316, 316, 336, 336, 349, 349, 377, 377, 394, 394, 412, 412, 413, 413, 440, 440, 456, 456, 471, 471, 477, 477, 501, 501, 516, 516, 542, 542, 544, 544, 554, 554, 573, 573, 577, 577, 596, 596, 616, 616, 634, 634, 654, 654, 723, 723, 743, 743, 759, 759, 768, 768], "X": [89, 103, 114, 122, 125, 139, 141, 153, 155, 166, 167, 173, 173, 185, 188, 204, 205, 205, 214, 230, 230, 236, 244, 247, 263, 284, 285, 287, 288, 304, 321, 323, 326, 330, 335, 336, 337, 343, 358, 371, 382, 386, 389, 397, 398, 421, 422, 423, 433, 443, 447, 460, 462, 469, 487, 497, 508, 512, 518, 534, 542, 555, 556, 567, 567, 571, 580, 583, 605, 609, 611, 621, 629, 652, 664, 688, 696, 718, 743, 748, 750, 751, 778, 785], "R": [110, 110, 115, 115, 119, 119, 133, 133, 159, 159, 169, 169, 182, 182, 191, 191, 209, 209, 231, 231, 234, 234, 259, 259, 267, 267, 284, 284, 289, 289, 315, 315, 333, 333, 340, 340, 347, 347, 362, 362, 382, 382, 399, 399, 408, 408, 423, 423, 436, 436, 450, 450, 470, 470, 489, 489, 509, 509, 522, 522, 549, 549, 555, 555, 573, 573, 588, 588, 604, 604, 617, 617, 639, 639, 675, 675, 712, 712, 741, 741, 750, 750, 783, 783], "M": [128, 140, 140, 141, 151, 151, 161, 170, 173, 176, 184, 184, 192, 199, 200, 202, 202, 225, 225, 230, 233, 233, 250, 262, 264, 277, 279, 279, 285, 309, 309, 320, 332, 332, 333, 345, 346, 346, 363, 370, 383, 383, 393, 398, 401, 420, 420, 428, 432, 440, 454, 454, 460, 486, 499, 499, 513, 513, 525, 531, 545, 559, 559, 563, 563, 569, 569, 582, 599, 627, 627, 635, 641, 641, 688, 690, 693, 699, 737, 737, 748, 748, 750, 778], "A": [134, 134, 148, 148, 154, 154, 155, 155, 173, 173, 181, 181, 196, 196, 200, 200, 213, 213, 224, 224, 244, 244, 246, 246, 281, 281, 291, 291, 299, 299, 316, 316, 326, 326, 328, 328, 351, 351, 366, 366, 377, 377, 398, 398, 405, 405, 429, 429, 445, 445, 450, 450, 475, 475, 482, 482, 524, 524, 535, 535, 539, 539, 558, 558, 562, 562, 597, 597, 601, 601, 629, 629, 656, 656, 667, 667, 718, 718, 722, 722, 749, 749, 770, 770]}, "dispersion_cm-1": {"(ζ, 0, 0)": {"ζ = 0": [0, 0, 0, 129, 130, 138, 141, 145, 145, 148, 155, 157, 162, 183, 193, 197, 198, 200, 206, 207, 215, 230, 231, 243, 249, 250, 257, 260, 283, 283, 290, 298, 318, 326, 331, 331, 332, 345, 362, 364, 375, 391, 403, 407, 413, 436, 436, 441, 442, 451, 460, 465, 465, 489, 499, 503, 508, 513, 536, 537, 542, 551, 552, 559, 560, 564, 566, 591, 593, 610, 613, 614, 619, 643, 659, 685, 706, 728, 745, 751, 756, 763, 770, 776], "ζ = 1/4*": [47, 65, 120, 126, 131, 139, 142, 143, 150, 154, 162, 171, 174, 181, 186, 198, 201, 202, 208, 209, 221, 236, 236, 255, 260, 266, 270, 275, 280, 290, 311, 313, 317, 325, 326, 335, 341, 350, 357, 369, 375, 387, 393, 401, 402, 424, 432, 434, 436, 445, 454, 460, 480, 481, 490, 505, 510, 512, 516, 538, 538, 548, 553, 557, 563, 568, 585, 591, 596, 608, 609, 620, 629, 642, 662, 687, 700, 733, 736, 751, 752, 759, 773, 781], "ζ = 1/2": [89, 103, 114, 122, 125, 139, 141, 153, 155, 166, 167, 173, 173, 185, 188, 204, 205, 205, 214, 230, 230, 236, 244, 247, 263, 284, 285, 287, 288, 304, 321, 323, 326, 330, 335, 336, 337, 343, 358, 371, 382, 386, 389, 397, 398, 421, 422, 423, 433, 443, 447, 460, 462, 469, 487, 497, 508, 512, 518, 534, 542, 555, 556, 567, 567, 571, 580, 583, 605, 609, 611, 621, 629, 652, 664, 688, 696, 718, 743, 748, 750, 751, 778, 785]}, "(ζ, ζ, 0)": {"ζ = 0": [0, 0, 0, 129, 130, 138, 141, 145, 145, 148, 155, 157, 162, 183, 193, 197, 198, 200, 206, 207, 215, 230, 231, 243, 249, 250, 257, 260, 283, 283, 290, 298, 318, 326, 331, 331, 332, 345, 362, 364, 375, 391, 403, 407, 413, 436, 436, 441, 442, 451, 460, 465, 465, 489, 499, 503, 508, 513, 536, 537, 542, 551, 552, 559, 560, 564, 566, 591, 593, 610, 613, 614, 619, 643, 659, 685, 706, 728, 745, 751, 756, 763, 770, 776], "ζ = 1/4*": [88, 102, 134, 137, 143, 145, 147, 158, 159, 165, 167, 175, 177, 184, 189, 191, 195, 207, 214, 215, 221, 229, 241, 258, 262, 275, 278, 287, 292, 300, 310, 312, 321, 333, 334, 341, 345, 350, 351, 363, 378, 382, 393, 396, 401, 416, 424, 434, 437, 443, 449, 460, 472, 484, 498, 501, 514, 515, 520, 524, 542, 547, 549, 552, 574, 576, 578, 579, 603, 605, 621, 627, 635, 640, 671, 687, 702, 718, 740, 743, 752, 753, 771, 778], "ζ = 1/2": [128, 140, 140, 141, 151, 151, 161, 170, 173, 176, 184, 184, 192, 199, 200, 202, 202, 225, 225, 230, 233, 233, 250, 262, 264, 277, 279, 279, 285, 309, 309, 320, 332, 332, 333, 345, 346, 346, 363, 370, 383, 383, 393, 398, 401, 420, 420, 428, 432, 440, 454, 454, 460, 486, 499, 499, 513, 513, 525, 531, 545, 559, 559, 563, 563, 569, 569, 582, 599, 627, 627, 635, 641, 641, 688, 690, 693, 699, 737, 737, 748, 748, 750, 778]}, "(0, 0, ζ)": {"ζ = 0": [0, 0, 0, 129, 130, 138, 142, 145, 145, 148, 155, 155, 166, 185, 193, 197, 197, 200, 206, 206, 215, 230, 230, 247, 249, 249, 257, 267, 283, 283, 290, 298, 318, 326, 326, 331, 345, 362, 362, 375, 391, 391, 407, 408, 423, 436, 436, 442, 451, 460, 465, 465, 475, 489, 489, 508, 513, 536, 536, 542, 542, 551, 558, 559, 564, 566, 566, 591, 591, 610, 610, 614, 619, 643, 643, 659, 706, 740, 745, 745, 756, 756, 763, 770], "ζ = 1/4*": [44, 44, 66, 114, 114, 141, 144, 146, 146, 152, 152, 157, 167, 188, 188, 188, 192, 198, 205, 206, 217, 229, 230, 249, 251, 252, 258, 268, 271, 285, 297, 304, 310, 323, 330, 338, 344, 354, 373, 376, 384, 403, 406, 411, 414, 422, 440, 445, 454, 459, 459, 474, 475, 482, 495, 507, 513, 525, 536, 545, 546, 547, 553, 558, 569, 570, 571, 578, 601, 604, 606, 617, 627, 639, 648, 657, 711, 737, 741, 744, 755, 762, 764, 769], "ζ = 1/2": [83, 83, 83, 83, 123, 123, 143, 143, 149, 149, 156, 156, 168, 168, 187, 187, 194, 194, 208, 208, 223, 223, 240, 240, 252, 252, 268, 268, 272, 272, 305, 305, 316, 316, 336, 336, 349, 349, 377, 377, 394, 394, 412, 412, 413, 413, 440, 440, 456, 456, 471, 471, 477, 477, 501, 501, 516, 516, 542, 542, 544, 544, 554, 554, 573, 573, 577, 577, 596, 596, 616, 616, 634, 634, 654, 654, 723, 723, 743, 743, 759, 759, 768, 768]}}, "density_of_states": {"bin_width_cm-1": 40, "percent_of_modes": [0, 1, 2, 7, 9, 7, 6, 6, 8, 6, 6, 5, 6, 7, 5, 5, 3, 3, 5, 2]}, "mean_frequency_cm-1": 403, "mean_frequency_by_element_cm-1": {"Cu": 215, "Ga": 248, "Al": 413, "O": 487}, "debye_temperature_of_the_mean_frequency_K": 774, "widest_gap_cm-1": 0, "zero_point_energy_meV_per_atom": 75.0, "vibrational_free_energy_meV_per_atom": {"50 K": 75, "100 K": 74, "200 K": 68, "298 K": 55, "600 K": -19, "1000 K": -171}, "vibrational_entropy_J_per_K_mol_atoms": {"50 K": 0.5, "100 K": 2.9, "200 K": 9.5, "298 K": 15.8, "600 K": 30.3, "1000 K": 42.3}, "isochoric_heat_capacity_J_per_K_mol_atoms": {"50 K": 1.5, "100 K": 5.9, "200 K": 13.6, "298 K": 18.0, "600 K": 22.8, "1000 K": 24.1}, "isochoric_specific_heat_at_298_K_J_per_g_K": 0.563, "mean_on_site_force_constant_N_per_m": {"Cu": 214, "Ga": 330, "Al": 311, "O": 251}, "rms_displacement_along_one_axis_at_298_K_Å": {"Cu": 0.066, "Ga": 0.059, "Al": 0.062, "O": 0.069}, "rms_displacement_along_one_axis_at_0_K_Å": {"Cu": 0.039, "Ga": 0.035, "Al": 0.043, "O": 0.051}, "rms_displacement_by_axis_at_298_K_Å": {"Cu": {"c": 0.074, "perpendicular to c": 0.062}, "Ga": {"c": 0.061, "perpendicular to c": 0.058}, "Al": {"c": 0.069, "perpendicular to c": 0.058}, "O": {"c": 0.072, "perpendicular to c": 0.067}}}, "structure": {"cell": {"a": 5.679, "c": 8.469}, "sites": [["Cu", "4a", 0, 0.2426, 0], ["Ga", "4c", 0.256, 0.256, 0.375], ["Al", "4b", 0.5, 0.2455, 0], ["O", "8d", 0.0217, 0.2653, 0.7357], ["O", "8d", 0.2646, 0.4823, 0.985]], "relaxed_in": "r²SCAN", "starting_structure": "a calculated one from the Open Quantum Materials Database"}, "ground_state": {"method": "r²SCAN", "program": "dft", "energy_above_hull_meV_per_atom": 30, "magnetic_order": "antiferromagnetic"}, "notes_on_the_results": {"notes": ["The zone's boundary is listed only where a wave doubles the cell. The softest mode there has 34% of its kinetic energy on Cu, 32% on Ga, 24% on O and 10% on Al, and moves the atoms mostly perpendicular to c.", "The spectrum has no gap wider than 6 cm⁻¹.", "The forces are those of its calculated antiferromagnetic order at 0 K.", "The remaining notes are on the crystal's structure and ground state.", "Without a U, the gap in r²SCAN of a compound with moments on an open d shell can be several times too narrow."]}, "run_times": {"this_property": ["r²SCAN single point, 101 runs (spin-polarised): from 39 s (56 atoms, 64 k-points) to 3.5 min (112 atoms, 32 k-points) on 16 vCPUs, summing to 3.1 h.", "PBEsol+U single point, 2 runs (56 atoms, 3×3×3 k-mesh, spin-polarised): 27 to 39 s each on 4 vCPUs (AMD EPYC).", "PBEsol+U single point (56 atoms, 5×5×5 k-mesh, spin-polarised): 33 s on 16 vCPUs (AMD EPYC).", "PBEsol+U search for the lowest filling of the orbitals (56 atoms, 4 k-points, spin-polarised, light settings): 2.5 min on 4 vCPUs (AMD EPYC).", "PBEsol+U relaxation (56 atoms, 3×3×3 k-mesh, spin-polarised, 6 steps): 26 s on 16 vCPUs (AMD EPYC).", "PBEsol+U single point with band energies, 2 runs (56 atoms, 5×5×5 k-mesh, spin-polarised): 87 s (bands at 43 k-points) and 94 s (bands at 52 k-points) on 16 vCPUs (AMD EPYC).", "PBEsol+U DFPT permittivity and Born charges with their ground state (56 atoms, 36 k-points, further k-points of its own for the field's response, spin-polarised): 1.9 min on 16 vCPUs (AMD EPYC).", "phonopy, phonon spectrum and thermal properties from given force constants (28 atoms): 5 s on 4 vCPUs (AMD EPYC).", "phonopy, phonon density of states from given force constants (28 atoms): 3 s on 4 vCPUs (AMD EPYC).", "phonopy, phonon dispersion from given force constants (28 atoms): 3 s on 4 vCPUs (AMD EPYC).", "Together these used 51 vCPU-hours."]}}